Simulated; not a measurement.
{"formula": "NiAuZn", "space_group": "Cm", "property": "plasma frequency and Fermi velocity", "method": {"name": "r²SCAN", "program": "The DFT code and BoltzTraP2 26.3.1", "known_error": "In our tests on 28 metals, its plasma frequencies missed the measured ones by 13% in the median and were mostly too high, most of all in the magnets Fe and FeSn, at 1.7 and 2.6 times the measured."}, "notes": ["BoltzTraP2 interpolated the bands from 741 irreducible k-points. The sums over the Fermi surface are at 300 K, without spin–orbit coupling. The plasma frequency is Drude's, unscreened. All electrons are taken to have one mean free path λ, which isn't calculated. Correlations that make electrons heavier are left out."], "values": {"plasma_frequency_eV": 5.67, "rms_fermi_velocity_1e5_m_per_s": 7.57, "resistivity_times_mean_free_path_1e-16_ohm_m2": 11.9, "lowest_plasma_frequency_eV": 4.06, "highest_plasma_frequency_eV": 7.02, "resistivity_times_mean_free_path_along_best_axis_1e-16_ohm_m2": 7.92, "resistivity_times_mean_free_path_along_worst_axis_1e-16_ohm_m2": 21.3}, "structure": {"cell": {"a": 8.371, "b": 3.793, "c": 5.416, "beta": 106.01}, "sites": [["Ni", "2a", 0, 0, 0], ["Ni", "2a", 0.3466, 0, 0.6953], ["Au", "2a", 0.0132, 0, 0.527], ["Au", "2a", 0.6775, 0, 0.3105], ["Zn", "2a", 0.3471, 0, 0.1542], ["Zn", "2a", 0.6809, 0, 0.8286]], "relaxed_in": "r²SCAN", "starting_structure": "a calculated one from the Alexandria database"}, "ground_state": {"method": "r²SCAN", "program": "dft", "energy_above_hull_meV_per_atom": 50, "magnetic_order": "none"}, "notes_on_the_results": {"notes": ["The plasma frequency is 7.02 eV at 10° from a, 5.54 along b and 4.06 at 10° from the normal to the ab plane, with a root mean square of 5.67. On their own k-mesh, these sums have 0.30 states per eV and atom at the Fermi level.", "The resistivity times λ is 7.92 × 10⁻¹⁶ Ω m² at 9° from a, 12.8 along b and 21.3 at 9° from the normal to the ab plane, with a harmonic mean of 11.9."]}, "run_times": {"this_property": ["r²SCAN single point with band energies (6 atoms, 576 k-points, bands at 262 k-points): 28 s on 4 vCPUs (AMD EPYC).", "r²SCAN single point with band energies, 2 runs (6 atoms, 576 k-points): 8 s (bands at 320 k-points) and 37 s (bands at 741 k-points) on 16 vCPUs.", "BoltzTraP2, band interpolation and Boltzmann transport, 2 runs (6 atoms, 5 bands): 11 s (262 irreducible k-points) and 12 s (741 irreducible k-points) on 4 vCPUs (Intel Xeon).", "Together these used 15 vCPU-minutes."]}}